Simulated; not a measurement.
{"material": "amorphous Sn₅₈Zn₂₇W₁₅ oxide", "family": "amorphous oxide semiconductors", "design": {"base": "Sn", "second": "Zn", "second_percent": 27, "third": "W", "third_percent": 15, "fourth": null, "fourth_percent": 0}, "nominal_atomic_percent": {"O": 65.28, "Sn": 20.14, "W": 5.21, "Zn": 9.38}, "method": "One cell of this glass, which learned potentials quenched from the melt and DFT then relaxed. One cell's values scatter about the glass's. Springs kept the hot anions from pairing. So fast a quench leaves more disorder than a real glass has, and the composition may really crystallise or unmix. VASP then calculated the cells in r²SCAN+rVV10 at one k-point, without spin. A cell counts as relaxed if no force is over 0.15 eV/Å. A learned potential proposes how the ions follow a strain or a field, and directions in which it slides are pinned. That can leave one cell's modulus a fifth too high. The moduli are Voigt's averages, an upper bound. Neighbours are counted within 1.32 times the cation's usual distance to its three nearest anions, and their means are over the cations. The mean bond length averages each kind of bond's median. The formation energy is from the elements' crystals and molecules, whose runs had their own cutoff and k-meshes, with no correction. The electrons' responses are plain r²SCAN's. The spectrum is of independent electrons on a finer mesh, with the empty bands raised by HSE06's shift. Tauc's line is fitted where α is 30,000 to 200,000 per cm, and no gap is given where it ends well below the cells' lowest transitions. The index is at 633 nm, from ε∞ in a finite field, with that spectrum's dispersion.", "check_against_measurements": {"summary": "Against measurements on dense films and bulk glasses of oxides and oxynitrides, this method's mean error, and its root-mean-square error in a change, were: density 1% low and 5% (45 cases); Young's modulus 18% low and 21% (29 cases); index 1% high and 3% (34 cases); dielectric constant κ 3% low and 37% (76 cases); Tauc gap 13% low and 23% (31 cases, and 1 with no value). Over amorphous materials of all sorts, they were 1% high and 2% for 50 bond lengths, and 1% high and 13% for 53 coordination numbers. No formation energy or thermal conductivity was compared.", "properties": {"density": {"bar": "met", "least_change_taken_as_resolved": "12%"}, "Young's modulus": {"bar": "missed, with an error in a change of 21% (23% among films), against a bar of 11% and 64% for predicting no change", "least_change_taken_as_resolved": "26%"}, "refractive index": {"bar": "missed, with an error in a change of 4.1% among films, against a bar of 3.5% and 19% for predicting no change", "least_change_taken_as_resolved": "7%"}, "dielectric constant κ": {"bar": "missed, with an error in a change of 37% (45% among films), against a bar of 15% and 90% for predicting no change", "least_change_taken_as_resolved": "57%"}, "mean bond length": {"bar": "missed, with an error in a change of 2.7% among films, against a bar of 2% and 22% for predicting no change", "least_change_taken_as_resolved": "4%"}, "mean coordination number": {"bar": "missed, with an error in a change of 13% (15% among films), against a bar of 10% and 69% for predicting no change", "least_change_taken_as_resolved": "17%"}}}, "atoms_in_the_cell": {"O": 64, "Sn": 20, "W": 5, "Zn": 9}, "density_g_per_cm3": 6.474, "youngs_modulus_gpa": 90.105, "mean_coordination": 5.471, "mean_bond_length_angstrom": 2.016, "formation_energy_ev_per_atom": -1.79, "bulk_modulus_gpa": 83.353, "shear_modulus_gpa": 34.135, "failures": [], "structure_from_the_learned_potential": {"cubic_cell_side_angstrom": 10.832, "positions_angstrom": {"O": [[3.536, 9.225, 4.891], [0.506, 5.232, 5.836], [7.984, 9.469, 4.303], [10.726, 8.773, 8.453], [10.37, 4.728, 0.853], [2.283, 6.808, 3.792], [4.107, 7.811, 9.818], [6.728, 8.556, 9.673], [7.286, 1.795, 3.989], [1.122, 2.43, 5.311], [0.101, 8.292, 3.037], [4.507, 10.61, 0.136], [5.686, 5.001, 10.678], [3.963, 1.191, 5.741], [7.695, 8.137, 6.944], [10.513, 5.419, 3.29], [5.955, 5.955, 8.044], [8.331, 6.064, 10.775], [2.901, 1.762, 2.188], [5.213, 10.822, 8.411], [3.817, 6.505, 6.002], [9.447, 9.294, 0.599], [5.957, 7.105, 1.449], [2.504, 0.822, 8.908], [1.849, 9.012, 10.344], [3.584, 4.788, 1.543], [7.088, 9.53, 1.83], [1.508, 0.178, 6.484], [1.73, 6.78, 0.951], [1.78, 3.314, 0.158], [5.074, 10.668, 2.958], [3.122, 4.115, 6.104], [5.098, 8.633, 7.017], [1.89, 4.185, 3.429], [1.238, 3.041, 8.013], [8.192, 10.578, 8.98], [9.375, 3.734, 4.933], [9.6, 7.157, 5.563], [1.269, 8.221, 5.951], [7.469, 5.671, 5.342], [10.743, 2.547, 2.822], [10.671, 0.481, 8.672], [7.119, 1.037, 0.538], [7.499, 4.505, 2.543], [2.007, 10.33, 2.882], [6.899, 2.158, 8.508], [9.849, 2.829, 9.668], [9.663, 0.197, 3.255], [0.625, 0.648, 0.415], [9.872, 9.967, 6.063], [8.37, 7.318, 2.927], [2.607, 8.971, 7.806], [0.566, 5.966, 9.101], [5.937, 3.521, 6.121], [5.779, 7.923, 4.094], [5.157, 5.129, 3.754], [5.261, 2.916, 2.08], [3.878, 8.575, 2.026], [9.125, 1.711, 6.457], [3.072, 5.544, 8.546], [4.228, 2.713, 7.962], [4.33, 2.464, 10.529], [6.843, 0.141, 6.302], [8.885, 4.737, 8.043]], "Sn": [[2.534, 1.974, 6.937], [6.806, 9.57, 7.873], [5.675, 4.969, 1.808], [8.943, 5.693, 1.893], [3.327, 5.207, 4.415], [9.164, 9.183, 2.623], [6.359, 1.258, 2.325], [0.024, 9.866, 10.168], [9.214, 5.275, 6.246], [2.277, 6.886, 9.902], [9.756, 4.972, 9.789], [0.944, 1.963, 9.701], [0.42, 6.94, 4.498], [5.968, 6.753, 9.861], [7.635, 7.638, 5.059], [3.558, 9.926, 9.396], [5.671, 1.682, 6.9], [8.5, 0.487, 5.028], [4.65, 4.649, 7.439], [8.821, 1.583, 8.389]], "W": [[5.593, 8.602, 2.466], [3.547, 8.266, 6.327], [0.502, 9.61, 6.937], [3.387, 3.03, 1.035], [0.244, 3.52, 4.231]], "Zn": [[5.778, 1.319, 9.953], [7.611, 9.978, 10.786], [0.562, 0.718, 2.42], [6.869, 3.969, 4.472], [3.338, 10.674, 1.558], [1.238, 5.136, 1.74], [1.483, 4.938, 7.562], [3.374, 0.209, 4.183], [1.951, 8.263, 2.297]]}}, "structure_relaxed_by_dft": {"cubic_cell_side_angstrom": 10.796, "positions_angstrom": {"O": [[3.494, 9.244, 4.854], [0.489, 5.196, 5.8], [7.949, 9.43, 4.327], [10.689, 8.696, 8.431], [10.29, 4.69, 0.834], [2.263, 6.801, 3.803], [4.13, 7.768, 9.787], [6.72, 8.564, 9.65], [7.24, 1.787, 3.971], [1.103, 2.454, 5.285], [0.047, 8.263, 3.05], [4.529, 10.476, 0.209], [5.697, 4.95, 10.639], [3.975, 1.215, 5.699], [7.639, 8.084, 6.95], [10.477, 5.408, 3.277], [5.986, 5.935, 8.043], [8.284, 6.081, 10.699], [2.954, 1.714, 2.33], [5.225, 0.026, 8.41], [3.836, 6.488, 5.989], [9.416, 9.241, 0.599], [5.958, 7.122, 1.399], [2.543, 0.811, 8.9], [1.862, 8.977, 10.338], [3.581, 4.775, 1.525], [7.084, 9.561, 1.836], [1.538, 0.213, 6.435], [1.701, 6.733, 0.934], [1.754, 3.249, 0.274], [5.066, 10.602, 2.947], [3.109, 4.096, 6.081], [5.059, 8.668, 6.976], [1.895, 4.156, 3.391], [1.255, 3.032, 8.005], [8.207, 10.565, 8.938], [9.296, 3.717, 4.875], [9.542, 7.129, 5.566], [1.273, 8.206, 5.961], [7.407, 5.643, 5.326], [10.679, 2.533, 2.78], [10.71, 0.418, 8.583], [7.123, 1.094, 0.503], [7.479, 4.476, 2.505], [1.931, 10.261, 2.84], [6.914, 2.201, 8.454], [9.855, 2.778, 9.652], [9.574, 0.206, 3.228], [0.628, 0.614, 0.402], [9.854, 9.948, 6.049], [8.3, 7.277, 2.925], [2.602, 8.958, 7.799], [0.547, 5.937, 9.073], [5.923, 3.533, 6.083], [5.733, 7.903, 4.067], [5.141, 5.14, 3.736], [5.259, 2.906, 2.096], [3.823, 8.495, 2.075], [9.137, 1.723, 6.411], [3.059, 5.523, 8.519], [4.234, 2.725, 7.958], [4.253, 2.349, 10.56], [6.841, 0.161, 6.285], [8.886, 4.595, 7.986]], "Sn": [[2.545, 2.004, 6.886], [6.789, 9.554, 7.852], [5.656, 4.981, 1.8], [8.905, 5.687, 1.88], [3.309, 5.2, 4.399], [9.079, 9.143, 2.614], [6.355, 1.224, 2.293], [0.023, 9.795, 10.127], [9.156, 5.236, 6.209], [2.285, 6.876, 9.858], [9.705, 4.946, 9.738], [0.994, 1.933, 9.677], [0.408, 6.938, 4.515], [6.035, 6.729, 9.871], [7.573, 7.606, 5.06], [3.599, 9.876, 9.379], [5.665, 1.704, 6.866], [8.471, 0.493, 5.005], [4.65, 4.669, 7.414], [8.828, 1.602, 8.338]], "W": [[5.541, 8.616, 2.452], [3.509, 8.264, 6.278], [0.513, 9.628, 6.957], [3.389, 2.982, 1.134], [0.219, 3.525, 4.182]], "Zn": [[5.788, 1.396, 9.895], [7.593, 9.979, 10.748], [0.498, 0.697, 2.399], [6.865, 3.926, 4.42], [3.221, 10.607, 1.498], [1.228, 5.07, 1.687], [1.465, 4.935, 7.527], [3.341, 0.273, 4.108], [1.878, 8.225, 2.264]]}}, "run_times": ["melt and quench on the learned potential PET-MAD-S 1.6 (with VASP's single points, to correct its pressure), 6 runs (98 to 102 atoms): 2,111 to 4,814 s each on 16 vCPUs (AMD EPYC, Intel Xeon).", "r²SCAN+rVV10 relaxation in VASP, 6 runs (98 to 102 atoms): 1,908 to 4,159 s each on 16 vCPUs (AMD EPYC, Intel Xeon).", "r²SCAN response to a field in VASP, 4 runs (98 to 102 atoms): 1,482 to 4,290 s each on 16 vCPUs (AMD EPYC, Intel Xeon).", "r²SCAN+rVV10 force constants in VASP, 4 runs (98 to 102 atoms): 1,193 to 1,693 s each on 16 vCPUs (Intel Xeon).", "r²SCAN+rVV10 elastic constants in VASP, 6 runs (98 to 102 atoms): 2,377 to 3,767 s each on 16 vCPUs (AMD EPYC, Intel Xeon).", "HSE06 levels in VASP, 4 runs (98 to 102 atoms): 306 to 467 s each on 16 vCPUs (AMD EPYC, Intel Xeon).", "r²SCAN optical spectrum in VASP, 4 runs (98 to 102 atoms): 1,753 to 2,243 s each on 16 vCPUs (AMD EPYC)."]}